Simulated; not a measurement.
{"formula": "MgW0.35Mo0.65O4", "space_group": "P2/c", "property": "random alloy", "of": {"alloy": "MgW1-xMoxO4", "x": 0.65}, "method": {"name": "r²SCAN on a special quasirandom cell of 120 atoms, at 0 K and without the entropy of mixing; the gap is HSE06's without spin–orbit coupling, self-consistent on one k-point, plus what a dense mesh adds in the end members, and with degenerate band edges averaged", "program": "The DFT code, and icet 4.0 for the arrangement", "known_error": "In our tests on 35 oxides of early transition metals to which it gave over 4 eV, HSE06's gap was always wider than the measured one, mostly an edge of absorption, by 1.0 eV on average; in 15 alloys, mostly of tetrahedral semiconductors, its bowing was 0.2 eV off on average."}, "notes": ["A point with no name holds a band edge of an end member, and in the alloy may lie on a valley's slope.", "In our tests two codes' mixing energies differed by up to 1.3 meV per atom, which here would be 0.03 eV in the interaction parameter.", "The formation energy is relative to hcp Mg, bcc Mo, bcc W and O₂ molecules.", "Coordinates of k are in the reciprocal axes of the conventional cell."], "caution": "Some of these results are doubtful; see the notes after them.", "structure": {"cell": {"a": 4.688, "b": 5.694, "c": 4.899, "beta": 90.18}, "sites": [["Mg", "2e", 0, 0.1748, 0.25], [{"W": 0.35, "Mo": 0.65}, "2f", 0.5, 0.687, 0.25], ["O", "4g", 0.2435, 0.1222, 0.5983], ["O", "4g", 0.2837, 0.3928, 0.0608]], "relaxed_in": "r²SCAN", "starting_structure": "one between the relaxed MgWO4 and MgMoO4, both begun in the structure of MgWO4, which is a measured one from the Crystallography Open Database"}, "values": {"band_gap_eV": 4.12, "band_gap_with_spin_orbit_eV": 4.11, "gap_type": null, "valence_top_at": "zone-boundary point k = (0.5, 0, 0)", "conduction_bottom_at": "zone-boundary point k = (0, 0.5, 0)", "least_direct_gap_eV": 4.13, "gaps_to_the_conduction_edge_at_other_points_eV": {"near k = (0, 0.34, 0)": 4.18, "near k = (0.26, 0.36, −0.25)": 4.36, "near k = (0.5, 0.44, 0)": 4.36, "near k = (0.4, 0.29, 0.11)": 4.38, "Γ": 4.45}, "bowing_at_this_x_eV": 0.73, "end_members_gaps_in_this_structure_eV": {"MgWO4": 4.87, "MgMoO4": 3.95}, "mixing_energy_meV_per_atom": -0.2, "interaction_parameter_eV_per_shared_site": -0.004, "formation_energy_eV_per_atom": -2.545, "density_g_per_cm3": 5.46, "volume_Å3_per_atom": 10.9, "volume_above_vegards_law_percent": 0.0}, "ground_state": {"method": "r²SCAN", "program": "dft", "energy_above_hull_meV_per_atom": 4}, "notes_on_the_results": {"notes": ["The direct and indirect gaps are too close to tell which is the smaller.", "Among measured and predicted phases the hull is of MgMoO4 (C2/m) and MgWO4 (P2/c), and lies 4 meV per atom below the end members in this structure, from which the mixing energy is taken.", "The structure is the supercell's average, in MgWO4's symmetry, and the atoms lie up to 0.04 Å from its sites. A learned potential took the relaxation's first steps, and DFT finished it."]}, "run_times": {"this_property": ["r²SCAN single point, 3 runs (12 atoms): from 8 s (300 k-points) to 19 s (72 k-points, spin-polarised) on 4 vCPUs, summing to 39 s.", "r²SCAN relaxation (12 atoms, 72 k-points, 7 steps): 10 s on 4 vCPUs (Intel Xeon 6975P-C).", "r²SCAN single point with band energies, 3 runs (12 atoms, 72 k-points): from 5 s (bands at 30 k-points) to 30 s (bands at 163 k-points) on 4 vCPUs, summing to 40 s.", "r²SCAN+SOC single point with band energies (12 atoms, 48 k-points, bands at 14 k-points): 18 s on 4 vCPUs (Intel Xeon Platinum 8488C).", "The learned potential PET-MAD, first guess at the structure, which DFT may not use (12 atoms): 16 s on 4 vCPUs (AMD EPYC).", "r²SCAN single point, 4 runs (12 atoms): from 7 s (80 k-points) to 16 s (300 k-points) on 4 vCPUs, summing to 48 s.", "r²SCAN relaxation (12 atoms, 72 k-points, 6 steps): 18 s on 4 vCPUs (Intel Xeon).", "r²SCAN relaxation (120 atoms, 2×2×2 k-mesh, 5 steps): 2.0 min on 16 vCPUs (Intel Xeon).", "r²SCAN single point with band energies, 2 runs: 9 s (12 atoms, 72 k-points, bands at 139 k-points) and 77 s (120 atoms, 1 k-point, bands at 10 k-points) on 16 vCPUs (Intel Xeon).", "r²SCAN single point with band energies, 4 runs (12 atoms): from 6 s (10 k-points, bands at 8 k-points) to 10 s (72 k-points, bands at 20 k-points) on 4 vCPUs (Intel Xeon), summing to 31 s.", "The learned potential PET-MAD, relaxations of the shaken end members, with the choice of their supercell (120 atoms): 64 s on 4 vCPUs (AMD EPYC).", "HSE06 single point with band energies, 4 runs (12 atoms, bands at 8 k-points): from 11 s (48 k-points) to 20 s (72 k-points) on 16 vCPUs (Intel Xeon), summing to 62 s.", "icet and the learned potential PET-MAD, search for a special quasirandom structure, and its relaxation to start DFT from (120 atoms): 39 s on 4 vCPUs (AMD EPYC).", "r²SCAN+SOC single point with band energies, 2 runs (12 atoms, 10 k-points, bands at 8 k-points): 12 to 13 s each on 4 vCPUs (Intel Xeon).", "HSE06 single point with unfolded bands (120 atoms, 1 k-point, bands at 8 k-points): 57 min on 16 vCPUs (Intel Xeon).", "Together these used 17 vCPU-hours.", "Of these, the runs added for a random alloy's supercell (methods run: r²SCAN, a learned potential, HSE06, r²SCAN+SOC) used 17 vCPU-hours.", "A calculation may also rest on runs that weren't added for it.", "Its runs, timed or not, include those on its pure end members."]}}